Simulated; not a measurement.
{"formula": "Sr2CrSbO6", "space_group": "Fm-3m", "property": "magnetic ordering temperature, exchange couplings and magnons", "method": {"name": "r²SCAN+U (U = 1 eV on Cr) fit to collinear orders' energies, with a classical Monte Carlo", "program": "The DFT code and UppASD 6.0.2", "known_error": "On oxides and fluorides with a U it was mostly too low, and came within a quarter of the measured ordering temperature for 7 of 9 in our first test but only 1 of 11 in a second, where it gave 0.1 to 2 times the measured one, and it was far too high for a ferromagnetic iodide."}, "notes": ["These values belong to the calculated collinear order, which may well not be the real one, and another order would have others.", "The couplings are from the energies of collinear orders, with the relaxed crystal held. 10 runs were made, in cells of up to 40 atoms. The k-meshes have 16 to 36 points.", "The model leaves out anisotropy, which can hold a collinear order against a small gain.", "The Curie–Weiss temperature is much rougher than an ordering temperature, and can have the wrong sign where couplings compete.", "A coupling's neighbours are the number of such pairs that an atom of its first site has, on average.", "With the same couplings, quantum spins S would have mean-field and Curie–Weiss temperatures (S + 1)/S times as large as these classical ones.", "With a U the couplings and magnons may still be too strong. Classical spins order too low, which can hide that in the temperature.", "The values leave out spin–orbit coupling.", "The remaining notes are on the crystal's structure and ground state.", "In our tests on oxides, the gap in r²SCAN with a U missed measured ones by 0.5 eV on average, and was about as often too wide as too narrow.", "r²SCAN+U can choose the wrong magnetic order, or give one to a crystal that really has none."], "caution": "Some of these results are doubtful; see the notes after them.", "structure": {"cell": {"a": 7.888}, "sites": [["Sr", "8c", 0.25, 0.25, 0.25], ["Cr", "4a", 0, 0, 0], ["Sb", "4b", 0.5, 0.5, 0.5], ["O", "24e", 0.2512, 0, 0]], "relaxed_in": "r²SCAN+U (U = 1 eV on Cr)", "starting_structure": "a calculated one from the Materials Project"}, "values": {"neel_temperature_K": null, "mean_field_temperature_K": null, "curie_weiss_temperature_K": -38, "model_keeps_the_order": false, "magnon_bandwidth_meV": null, "mean_spins_with_what_they_induce_μB": {"Cr": 3.0}, "chief_couplings": [{"pair": "Cr–Cr", "distance_Å": 5.58, "neighbours": 12, "spins": "67% opposed", "J_meV": -0.79}, {"pair": "Cr–Cr", "distance_Å": 7.89, "neighbours": 6, "spins": "parallel", "J_meV": -0.05}]}, "ground_state": {"method": "r²SCAN+U", "program": "dft", "energy_above_hull_meV_per_atom": 8, "magnetic_order": "antiferromagnetic"}, "notes_on_the_results": {"notes": ["They are fitted to E = −Σ J e·e over pairs of unit vectors, so a positive J favours parallel spins. There are 2 couplings, out to 7.9 Å, which take in those of longer bonds. The fit misses the energies by 0.02 meV per spin, where those energies span 6.4 meV per spin. One of the orders lies 0.13 meV per spin below the calculated order.", "All of one atom's couplings add up to: Cr +2.85 meV. In such a sum each counts as positive where it favours this order. In the model, parallel spins lie 6.3 meV per spin above this order, with the structure held.", "Cooled in UppASD, the model ends in another collinear order, 0.10 meV per spin below this order. That gain is 6.6% of the cooled state's energy. In that state the Cr–Cr pairs at 5.58 Å that are opposed in this order have a mean cosine of −0.50, and the Cr–Cr pairs at 5.58 Å that are parallel in this order have a mean cosine of 0.00.", "In a classical Monte Carlo (UppASD) the cooled state orders at 4.3 K, against 12 K in mean field. Since that state isn't the collinear order that was calculated, neither of its temperatures is given as a value.", "The remaining notes are on the crystal's structure and ground state.", "The crystal lies 8 meV per atom above another structure of this formula, one from the Materials Project in space group C2/m.", "In rougher runs, whose k-points may differ, another magnetic order lies only 1.3 meV per Cr above the one that is given, and has a gap in r²SCAN+U that is about 0.3 eV wider."]}, "run_times": {"this_property": ["r²SCAN+U single point, 8 runs (spin-polarised): from 11 s (20 atoms, 36 k-points) to 42 s (40 atoms, 16 k-points) on 4 vCPUs (AMD EPYC), summing to 2.8 min.", "r²SCAN+U single point, 2 runs (40 atoms, 16 k-points, spin-polarised): 11 s each on 16 vCPUs (AMD EPYC).", "UppASD, classical Heisenberg Monte Carlo temperature scan with the model's ground state (2 spins and 18 couplings per cell, supercells of some thousands of spins): 22 s on 16 vCPUs (Intel Xeon).", "Together these used 23 vCPU-minutes."]}}